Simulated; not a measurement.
{"formula": "CsAgTiF6", "space_group": "P312", "property": "effective masses", "method": {"name": "r²SCAN without spin–orbit coupling or phonons, as the bare bands' conductivity masses, averaged over each edge's carriers at 300 K", "program": "The DFT code and BoltzTraP2 26.3.1"}, "notes": ["A carrier's mass is the harmonic mean over directions.", "The distance to the next band is the least at one k-point, among the states within 0.1 eV of the edge.", "A density-of-states mass gives the effective density of states at 300 K, and can lie under the conductivity mass where a band isn't parabolic.", "Spin–orbit coupling splits a degenerate valence top, and can make the holes' density-of-states mass lighter.", "Values are capped at 50 mₑ. A heavier mass is only rough, and the interpolation's noise can make it far too light.", "Coordinates of k are in the reciprocal axes of the conventional cell.", "The remaining notes are on the crystal's structure and ground state.", "r²SCAN puts Cu's and Ag's filled d levels too high, so such a compound's gap is typically 1 to 2 eV too narrow, and can close."], "caution": "Some of these results are doubtful; see the notes after them.", "structure": {"cell": {"a": 6.003, "c": 5.948}, "sites": [["Cs", "1a", 0, 0, 0], ["Ag", "1d", "1/3", "2/3", 0.5], ["Ti", "1f", "2/3", "1/3", 0.5], ["F", "6l", 0.4197, 0.0687, 0.681]], "relaxed_in": "r²SCAN", "starting_structure": "a calculated one from the Alexandria database"}, "values": {"electron_mass_mₑ": 27, "electron_masses_by_direction_mₑ": {"in the ab plane": 18, "along c": "over 50"}, "electron_density_of_states_mass_mₑ": 14, "effective_density_of_conduction_states_at_300_K_per_cm3": 1.3e+21, "conduction_bottom_at": "Γ", "distance_to_the_next_conduction_band_eV": 0.05, "hole_mass_mₑ": 32, "hole_masses_by_direction_mₑ": {"in the ab plane": 21, "along c": "over 50"}, "hole_density_of_states_mass_mₑ": 30, "effective_density_of_valence_states_at_300_K_per_cm3": 4.1e+21, "valence_top_at": "Γ", "distance_to_the_next_valence_band_eV": 0.0}, "ground_state": {"method": "r²SCAN", "program": "dft", "energy_above_hull_meV_per_atom": 30, "magnetic_order": "none"}, "notes_on_the_results": {"notes": ["Electrons, whose edge lies at Γ: 18.4 mₑ in the ab plane and 260 along c, with a harmonic mean of 26.6. Their density-of-states mass, with all bands and valleys, is 14.0 mₑ. At the edge's own wavevector, the next band lies 0.15 eV higher. Among the states within 0.1 eV of the edge, that vertical distance falls to about 0.05 eV.", "Holes, whose edge lies at Γ: 21.2 mₑ in the ab plane and 1800 along c, with a harmonic mean of 31.7. Their density-of-states mass, with all bands and valleys, is 29.7 mₑ. Two bands meet at the edge, to within 5 meV.", "With spin–orbit coupling the valence top is at a point near k = (0, 0, 0.25), so the holes' masses may differ from these.", "The remaining notes are on the crystal's structure and ground state.", "The crystal's relaxation began in space group C2 with 9 atoms in the primitive cell, and ended within 0.03 Å of the higher symmetry of space group P312."], "on_the_method": {"known_error": "We have no test on bands as narrow as its electrons' and holes', whose masses depend strongly on the functional, and whose real carriers often hop as small polarons."}}, "run_times": {"this_property": ["r²SCAN single point with band energies, 3 runs (9 atoms, 60 k-points): from 12 s (bands at 1 k-point) to 24 s (bands at 90 k-points) on 4 vCPUs (Intel Xeon), summing to 54 s.", "r²SCAN single point with band energies, 2 runs (9 atoms, 60 k-points, bands at 320 k-points): 19 to 20 s each on 16 vCPUs (Intel Xeon).", "BoltzTraP2, band interpolation and Boltzmann transport (9 atoms, 5 bands, 111 irreducible k-points): 5 s on 4 vCPUs (AMD EPYC).", "Together these used 14 vCPU-minutes."]}}